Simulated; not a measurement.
{"formula": "Sb2AsP", "space_group": "Pm", "property": "orbital make-up of the electronic states", "method": {"name": "r²SCAN+rVV10, with Löwdin's projections of the states", "program": "our DFT code", "known_error": "In our tests on 61 crystals, our DFT code and VASP agreed within 0.05 eV on a centre and 1 point on a share nine times in ten, but another choice of orbitals often changes a share by 10 to 60% of itself, and typically moves a centre by 0.1 eV, or by 0.3 for an early metal's d and 0.7 for a metal's p."}, "notes": ["Our DFT code projects the states on free atoms' orbitals, made orthogonal by Löwdin's method, and our own script averages over energy, so counts and shares are approximate.", "A shell's centre is the mean energy of the middle 80% of its filled states, over all its element's atoms, and its marks are the means around their 10% and 90% points. Its count includes its share of the bonds, so a formally empty shell has one too.", "Energies are from the Fermi level, and states are counted down to −17 eV. A shell may have gaps between its marks, so its centre is a mean and needn't be a level. Weight in a distant band can pull a mark far out, and the centre too.", "Densities of states are of both spins, and are converged to about 5%, except beside narrow peaks and in dips. Those at the Fermi level are averaged over about 0.1 eV, so beside a steep edge they take in its tail.", "The rest of the states lies in shells that aren't named, such as most elements' outer s, or in no orbital, as between the atoms.", "These states are calculated without spin–orbit coupling, which would split Sb 5p."], "values": {"filled_shells": {"Sb 5s": {"electrons_per_atom": 1.8, "centre_eV": -9.4, "lower_mark_eV": -13.1, "upper_mark_eV": -3.0}, "Sb 5p": {"electrons_per_atom": 2.9, "centre_eV": -4.17, "lower_mark_eV": null, "upper_mark_eV": -1.4}, "As 4s": {"electrons_per_atom": 1.8, "centre_eV": -11.26, "lower_mark_eV": -13.5, "upper_mark_eV": -5.1}, "As 4p": {"electrons_per_atom": 3.5, "centre_eV": -3.89, "lower_mark_eV": -8.6, "upper_mark_eV": -1.4}, "P 3p": {"electrons_per_atom": 3.6, "centre_eV": -3.88, "lower_mark_eV": -8.4, "upper_mark_eV": -1.6}}, "states_at_the_fermi_level_per_eV_per_atom": 0.087, "mean_states_per_eV_per_atom_in_ranges_from_the_fermi_level": {"−1.5 to 0 eV": 0.27, "−0.3 to 0 eV": 0.11, "0 to 0.3 eV": 0.075, "0 to 1.5 eV": 0.45}, "shares_at_the_fermi_level_percent": {"Sb 5p": 37, "As 4p": 23, "P 3p": 15, "Sb 5s": 11, "As 4s": 6, "the rest": 9}, "states_at_the_fermi_level_per_eV_per_atom_of_its_element": {"Sb 5s": 0.019, "Sb 5p": 0.064, "As 4s": 0.021, "As 4p": 0.079, "P 3p": 0.051}}, "structure": {"cell": {"a": 4.253, "b": 3.992, "c": 5.839, "beta": 95.01}, "sites": [["Sb", "1a", 0, 0, 0], ["Sb", "1b", 0.4889, 0.5, 0.4875], ["As", "1a", 0.9237, 0, 0.5298], ["P", "1b", 0.407, 0.5, 0.0386]], "relaxed_in": "r²SCAN+rVV10", "starting_structure": "a calculated one from the Alexandria database"}, "ground_state": {"method": "r²SCAN+rVV10", "program": "our DFT code", "energy_above_hull_meV_per_atom": 48, "magnetic_order": "none"}, "notes_on_the_results": {"notes": ["Part of Sb 5p lies far down, among the s bands, which pull its lower mark down to −10.4 eV, so that isn't given as a value.", "Within 1.5 eV of the Fermi level the density of states, per eV and atom and averaged over about 0.1 eV, is highest (0.71) at +1.10 eV. Within 1.5 eV of the Fermi level it is lowest (0.062) at +0.05 eV."]}, "run_times": {"this_property": ["Our DFT code, r²SCAN+rVV10 single point with density of states (4 atoms, 486 k-points, 3,264-point k-mesh for the density of states): 27 s on 16 vCPUs (AMD EPYC)."]}}